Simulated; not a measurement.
{"formula": "LaPt3As", "space_group": "P4/nmm", "property": "Bader charges", "method": {"name": "r²SCAN, with Bader's analysis of the density", "program": "our DFT code", "known_error": "In our tests on over 100 crystals, our DFT code's and VASP's mean charges of an element differed by 0.01 e in the median, and by about 0.3 e at most, in perchlorates, where our DFT code's match a calculation with all the electrons."}, "notes": ["Sites are numbered by element in the order of the structure's list, and are given only where an element's atoms differ by 0.05 e or more.", "A Bader charge is not an oxidation state: in a salt it's usually smaller, and in an alloy it also counts how the atoms share the space.", "Our own script averages the atoms' charges, and gives any maximum of the density on a bond between two like atoms of a non-metal or metalloid to those atoms.", "Electrons between the atoms, as in an electride, count as an atom's unless the density has a maximum there.", "The values leave out spin–orbit coupling."], "structure": {"origin_choice": 2, "cell": {"a": 5.828, "c": 5.694}, "sites": [["La", "2a", 0.75, 0.25, 0], ["Pt", "2c", 0.25, 0.25, 0.1617], ["Pt", "4e", 0, 0, 0.5], ["As", "2c", 0.25, 0.25, 0.7415]], "relaxed_in": "r²SCAN", "starting_structure": "a calculated one, made by putting other elements into a structure from the Materials Project or the Crystallography Open Database and relaxing it with the learned potential PET-OMat"}, "values": {"mean_charges_e": {"La": 1.73, "Pt": -0.57, "As": 0.0}, "charges_of_unlike_sites_e": {"Pt1": -0.83, "Pt2": -0.45}, "mean_basin_volumes_Å3": {"La": 19.9, "Pt": 20.4, "As": 15.6}}, "ground_state": {"method": "r²SCAN", "program": "our DFT code", "energy_above_hull_meV_per_atom": 36, "magnetic_order": "none"}, "run_times": {"this_property": ["Our DFT code, r²SCAN single point with Bader charges (10 atoms, 432 k-points): 38 s on 4 vCPUs (AMD EPYC)."]}}